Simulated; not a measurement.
{"material": "amorphous Ge₃₂As₁₂Se₂₈Te₂₈", "nominal_atomic_percent": {"As": 12.0, "Ge": 32.0, "Se": 28.0, "Te": 28.0}, "how_its_cells_were_made": "A learned potential (a NEP) cooled 6 melts of about 100 atoms (starting temperature 1200 K) at 0.7 K/ps, under 0.3 GPa, and another, PET-MAD, annealed them. VASP, in r²SCAN+rVV10 without spin, then relaxed each glass's atoms and volume at 0 K. The melts were cooled under a load, which was chosen to bring six trial glasses near their measured densities. So fast a quench leaves more disorder than a real glass has, and the composition may really crystallise or unmix.", "cell": "Number 3 of 6. One cell's values scatter about the glass's.", "atoms_in_the_cell": {"As": 12, "Ge": 32, "Se": 28, "Te": 28}, "structure": {"method": "A learned potential's quench, last relaxed in r²SCAN+rVV10 by our DFT code.", "cubic_cell_side_angstrom": 14.452, "positions_angstrom": {"As": [[0.91, 5.2, 6.97], [10.84, 0.42, 3.71], [10.05, 12.5, 3.84], [8.83, 5.0, 8.18], [13.19, 6.4, 6.65], [2.33, 1.28, 0.24], [11.17, 3.57, 6.93], [9.16, 4.57, 3.35], [8.66, 8.6, 9.91], [12.85, 3.04, 3.89], [9.81, 1.8, 10.4], [13.74, 12.77, 5.74]], "Ge": [[0.38, 1.62, 3.35], [9.01, 3.71, 11.91], [3.86, 4.71, 14.29], [14.23, 8.61, 6.14], [3.69, 2.08, 5.38], [7.42, 0.58, 14.02], [4.35, 8.59, 14.03], [6.97, 10.69, 3.52], [9.56, 12.16, 11.52], [10.03, 8.41, 3.77], [12.79, 14.28, 9.05], [2.67, 7.02, 7.16], [4.93, 12.19, 12.08], [9.97, 1.07, 1.44], [9.84, 1.52, 6.98], [12.84, 5.91, 1.4], [1.04, 10.73, 13.28], [10.47, 8.17, 11.61], [10.5, 5.08, 1.3], [8.35, 7.75, 2.06], [12.54, 9.6, 3.05], [13.05, 6.61, 9.16], [5.09, 4.36, 7.01], [0.92, 7.02, 14.1], [12.13, 11.03, 8.96], [6.3, 7.76, 7.11], [3.47, 10.19, 6.29], [0.51, 10.72, 2.81], [5.54, 12.43, 8.39], [11.56, 3.17, 9.33], [7.1, 4.11, 0.26], [5.18, 13.31, 5.39]], "Se": [[13.65, 1.98, 9.54], [7.27, 5.01, 6.28], [5.01, 3.31, 1.31], [1.34, 12.05, 4.75], [3.93, 4.4, 4.9], [7.66, 1.69, 1.74], [4.72, 11.4, 3.98], [4.58, 2.13, 7.6], [1.75, 2.92, 1.96], [7.82, 12.84, 3.01], [0.11, 12.96, 7.99], [1.49, 1.19, 5.48], [10.3, 10.25, 12.85], [8.17, 1.83, 8.65], [7.13, 13.03, 6.71], [4.35, 7.8, 5.5], [6.83, 9.48, 1.46], [11.52, 5.25, 10.48], [5.06, 0.74, 3.96], [6.04, 13.54, 10.41], [3.59, 13.24, 7.19], [10.34, 6.18, 4.7], [11.02, 13.93, 7.47], [9.59, 13.98, 14.06], [7.17, 5.74, 2.77], [8.83, 1.15, 4.88], [6.93, 2.34, 12.49], [13.23, 2.56, 6.22]], "Te": [[1.26, 8.4, 3.99], [9.35, 10.97, 9.03], [2.69, 6.42, 1.47], [13.88, 13.96, 2.03], [0.84, 5.31, 9.6], [2.4, 12.29, 11.55], [9.79, 7.47, 7.82], [7.39, 5.34, 10.32], [5.32, 13.53, 14.34], [14.16, 5.32, 3.65], [8.16, 9.43, 5.48], [12.85, 8.89, 10.52], [1.43, 9.19, 8.12], [13.99, 4.81, 13.77], [2.62, 3.04, 12.71], [6.06, 9.89, 12.24], [11.09, 2.92, 14.41], [12.32, 12.78, 11.16], [2.15, 8.36, 12.23], [13.26, 8.38, 0.49], [5.03, 9.92, 8.64], [2.55, 11.03, 1.05], [14.32, 0.59, 14.0], [5.62, 6.17, 13.09], [9.45, 6.95, 14.28], [11.05, 11.39, 1.72], [4.39, 6.07, 8.92], [12.3, 10.4, 5.86]]}}, "density": {"method": "The volume that VASP's r²SCAN+rVV10 gave after the learned potential's quench.", "known_error": "It was about 4% under the measured density in 32 chalcogenide glasses and films.", "g_per_cm3": 4.96}, "thermal_conductivity": {"method": "Calculated by the harmonic theory of Allen and Feldman, in r²SCAN+rVV10 without spin, by our plane-wave PAW DFT code. That relaxed the cell's atoms again at its volume, to 0.003 eV/Å, and found its force constants by perturbation theory, at 300 eV and Γ. They were interpolated to 4×4×4 wavevectors, with the long-ranged forces of the Born charges. A mode's diffusivity sums its couplings to the others by the heat flux, and we gave that sum's delta function a Gaussian's standard deviation of 0.36 meV, which is four spacings of the lower half of the modes. The modes have Bose–Einstein statistics, and the structure is frozen at every temperature. Anharmonicity, the long free paths of sound waves, any electrons' heat and a film's interfaces are left out.", "known_error": "It usually reads low, and it failed its check on changes. For about 35 chalcogenide glasses and films at room temperature, it gave a median of about 0.75 of the measured value, and 0.6 to 1.15 for eight in ten. Most bulk selenides read about 0.7, as did Ge₂Sb₂Te₅, the best-measured film, while one laboratory's films and two Te-rich glasses mostly read high. It followed the changes among bulk Ge–Ga–Se glasses, but among like tellurides it did worse than assuming none. Other temperatures are unchecked, and many such glasses soften or crystallise below 600 K.", "at_300_k_w_per_m_k": 0.149, "along_x_y_and_z_at_300_k_w_per_m_k": [0.148, 0.184, 0.114], "by_temperature_w_per_m_k": {"100 K": 0.136, "150 K": 0.144, "200 K": 0.147, "250 K": 0.148, "300 K": 0.149, "400 K": 0.15, "500 K": 0.15, "600 K": 0.15}}, "dielectric_response": {"method": "Perturbation theory in r²SCAN+rVV10 by our DFT code, on one shifted k-point, with the ions' part from the harmonic modes at Γ. One soft mode can dominate that part in a cell.", "known_error": "These weren't checked against measurements, and defect levels in a quenched cell's gap can inflate them. In 99 chalcogenide cells the electronic constant was a median 6% above that of a method in VASP, and the static one 9%. In this cell, the program warned that the k-points may be too few for this response.", "electronic_dielectric_constant": 11.9, "static_dielectric_constant": 19.7, "mean_born_charges_e": {"As": 0.61, "Ge": 2.2, "Se": -1.59, "Te": -1.18}}, "run_times": ["r²SCAN+rVV10 relaxation, perturbation theory with a field and Allen–Feldman sums in our DFT code (100 atoms): 1,079 s on 16 vCPUs (AMD EPYC)."]}